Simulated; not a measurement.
{"formula": "Y3IrCu2Al3", "space_group": "P-62m", "property": "optical response and colour of a metal", "method": {"name": "r²SCAN", "program": "dft", "known_error": "In our tests on 21 metals, its reflectance near 633 nm missed the measured one by 4 percentage points in the median, but by 19 to 28 in copper, TiN and AuAl₂, and in an earlier test by 38 in VN."}, "notes": ["The spectrum is that of independent particles, without local fields or spin–orbit coupling. The free electrons' damping isn't calculated, but taken as 0.1 eV. The transitions between bands are smeared by 0.1 eV, and their lifetimes, which would smooth peaks and dips, are left out.", "A reflectance is a flat surface's at normal incidence, and the colour is that of its mirror reflection in daylight. They and ε are means over polarisations. The film is free-standing and has that mean ε, and the sunlight is AM1.5G. The sphere is far smaller than the wavelength, and a value for a range is a mean over photon energy. The dip is the lowest clear local minimum from 390 to 750 nm, and its place is only rough.", "r²SCAN puts the filled d bands of Cu too high, so any transitions from them begin too low, in a true metal by some tenths of an eV.", "The lowest plasmon is taken as the first energy at which ε₁ rises through zero with an ε₂ under 2, or under 5 if that zero is sharp. The strongest peak of energy loss can lie far higher. Over 8 eV ε₁ often grazes zero, so the plasmon can be many eV wide, and another zero could have counted. Its energy hasn't been tested against measurement."], "values": {"unscreened_plasma_energy_of_free_electrons_eV": 3.88, "least_unscreened_plasma_energy_over_polarisations_eV": 3.59, "polarisation_of_plasmon_and_onset": "along c", "lowest_plasmon_eV": 14.5, "interband_onset_eV": null, "reflectance_percent": {"450 nm": 42, "550 nm": 50, "633 nm": 44, "650 nm": 43}, "permittivity_at_633_nm": {"ε1": 2.7, "ε2": 13}, "dip_in_reflectance": {"wavelength_nm": 460, "reflectance_percent": 42}, "interband_ε2": {"0.5 eV": 70, "0.75 eV": 46, "1 eV": 31, "1.25 eV": 17, "1.5 eV": 11, "2 eV": 14, "3 eV": 12, "5 eV": 8.3}, "colour_CIELAB": {"L*": 75, "a*": -5, "b*": 5, "C*": 7}, "sunlight_absorbed_by_an_opaque_piece_percent": 43, "daylight_through_a_10_nm_film_percent": 31, "width_of_hyperbolic_range_eV": 0.0, "absorption_of_a_small_sphere_in_water_um2_per_um3": {"400 to 700 nm": 19, "700 to 1350 nm": 8.6}, "mean_interband_ε2_from_800_to_2500_nm": 32}, "structure": {"cell": {"a": 6.968, "c": 4.129}, "sites": [["Y", "3f", 0.4176, 0, 0], ["Ir", "1a", 0, 0, 0], ["Cu", "2d", "1/3", "2/3", 0.5], ["Al", "3g", 0.7695, 0, 0.5]], "relaxed_in": "r²SCAN", "starting_structure": "a calculated one from the Open Quantum Materials Database"}, "ground_state": {"method": "r²SCAN", "program": "dft", "energy_above_hull_meV_per_atom": 38, "magnetic_order": "none"}, "notes_on_the_results": {"notes": ["The free electrons' plasma energy is 3.88 eV (3.6 across c and 4.4 along c). The plasmon is given for light polarised along c, where the crystal conducts best. That polarisation's ε₁ first rises through zero at 1.61 eV, but with an ε₂ of 9.4 that is too damped to count as a plasmon. The lowest zero that is sharp, or has little loss, is the plasmon at 14.50 eV.", "Up to 8 eV, the mean ε₂ of the transitions between bands has a local peak of 15 at 2.2 eV. For light polarised along c, the ε₂ of the transitions between bands is already over 1 at 0.3 eV, the lowest energy that is looked at, so no onset is given. A clear window, in which it stays under 1 just above the plasmon, is looked for only where the plasmon lies under 5 eV.", "At 633 nm, depending on the polarisation, it reflects 46% across c and 40% along c, a contrast of 5 points by the unrounded values.", "Between 0.5 and 5 eV, a small sphere of it in water absorbs with its most prominent peak at 4.36 eV, where its cross-section for each volume is 60 μm² per μm³ and ε is −1.3 + 6.0i for the polarisation that absorbs most. The sphere's plasmon needs ε₁ near −3.5 and a small ε₂.", "From 2.95 eV to 3.49 eV, ε₁ is negative for one polarisation and positive for another, and that is the widest of several such stretches. But to count as hyperbolic it has to be larger in size than ε₂ in both, and no such range is 0.05 eV wide. Within that stretch it comes nearest at 3.24 eV, where ε is −1.5 + 11i across c and 1.8 + 12i along c."]}, "run_times": {"this_property": ["r²SCAN single point with independent-particle optics (9 atoms, 539 k-points, 122 bands, k·p interpolation between the k-points): 91 s on 4 vCPUs (AMD EPYC)."]}}